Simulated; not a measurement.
{"formula": "WMo", "space_group": "Fd-3m", "property": "barrier to an atom's migration", "of": {"atom": "Mo", "mechanism": "vacancy", "path": "the easiest"}, "method": {"name": "r²SCAN in a supercell, on paths from nudged elastic bands in the learned potential PET-MAD", "program": "The DFT code, with UPET 0.3.1 and ASE 3.30 for the paths"}, "notes": ["The barrier is the least energy, above the lowest form of one isolated vacancy, at which the hops that were found join into an endless path. The energy to make the vacancy, its binding to other defects, and zero-point motion are left out.", "The supercell has 64 atoms and repeats every 10.9 Å, with the crystal's lattice held. The vacancy is neutral, since the crystal is a metal.", "The potential's own values and the size corrections come from structures that the learned potential PET-MAD relaxed and DFT didn't. The potential was trained on r²SCAN.", "Each energy has its own size correction, for the strain between the defect and its periodic copies, which the potential finds in a cell of 256 atoms.", "The search follows a limited number of forms and hops, and can miss a lower path.", "Fixed settings of the search for hops, unless a run says otherwise: BFGS relaxes the defect's forms to 0.015 eV/Å or for 150 steps, whichever comes first. A band starts with 5 to 9 images between its ends, and has springs of 1 eV/Å² and the improved tangent. FIRE moves it to 0.3 eV/Å or for 25 steps, and then, with its top image climbing and looser limits for the others, to 0.04 eV/Å or for 80 steps. A band that passes a resting place is split there. A top image that hasn't settled is then moved on its own, by BFGS. A hop is given up if its ends relax to other places, if over 0.12 eV/Å is left on its top image, or if an atom jumps over 2.2 Å between images. In a larger cell BFGS relaxes each form and saddle to 0.01 eV/Å or for 110 steps, with a saddle kept from moving along its band. Any band still running 120 minutes into the search is stopped, and so is any relaxation at 180 minutes.", "Fixed settings of DFT's correction of a hop: it takes up to 10 quasi-Newton steps, which start from the potential's force constants and move no atom over 0.2 Å. They end once the next is predicted to change the energy by under 0.02 eV, or 0.06 after the last that is allowed, and that change is added. A saddle whose first forces reach 0.15 eV/Å (rms) is also tested by a step off it, if any step is left.", "The values leave out spin–orbit coupling."], "caution": "Some of these results are doubtful; see the notes after them.", "structure": {"origin_choice": 2, "cell": {"a": 6.32}, "sites": [["W", "8a", 0.125, 0.125, 0.125], ["Mo", "8b", 0.375, 0.375, 0.375]], "relaxed_in": "r²SCAN", "starting_structure": "an ordered model of a disordered alloy, made by putting other elements into a structure from the Materials Project or the Crystallography Open Database and relaxing it with the learned potential PET-OMat"}, "values": {"barrier_eV": 1.59, "path_crosses_the_crystal": "in all three directions", "hops_calculated_in_DFT": [{"between": "two Mo sites", "length_Å": 2.74, "direction": "along ⟨111⟩", "saddle_above_the_lowest_form_eV": 1.59}], "neighbours_of_the_moving_atom": {"at_the_limiting_saddle": "6 W at 2.67 Å and 6 Mo at 3.39 Å", "nearest_other_atom_there": "W at 4.07 Å", "nearest_W_there_had_they_not_moved": "2.62 Å", "nearest_W_when_it_is_on_its_lattice_site": "10 at 2.74 to 3.16 Å"}, "size_correction_in_the_barrier_eV": 0.03, "by_the_learned_potential_alone": {"barrier_eV": 1.25, "energies_along_the_limiting_hop_without_size_correction_eV": [0.0, 0.62, 1.21, 1.22, 1.2, 0.61, 0.0], "limiting_hop_bows_by_Å": 0.0}}, "ground_state": {"method": "r²SCAN", "program": "dft", "energy_above_hull_meV_per_atom": 7, "magnetic_order": "none"}, "notes_on_the_results": {"notes": ["For the vacancy, DFT's energy is that of a structure which the potential relaxed and DFT didn't, since DFT's forces on it were already small. Only hops between Mo's own sites were tried, though in an alloy a path through another element's may be lower.", "On the potential's vacancy and saddle, r²SCAN found forces of 0.12 eV/Å (rms). Relaxing the saddle in r²SCAN moved atoms by up to 0.03 Å. That took 1 step for the saddle.", "In the supercell the potential has 1.22 eV for the saddle that limits its own easiest path, and on the same structures, with no atom moved, a second potential, PET-OMat, has 1.38 eV.", "The remaining notes are on the crystal's structure and ground state.", "The crystal lies 7 meV per atom above another structure of this formula, one from OQMD in space group Pm-3m."]}, "run_times": {"this_property": ["The learned potential PET-MAD, relaxations and nudged elastic bands for a vacancy's hops (63 atoms, at least 1 path, minima and saddles relaxed again with 255 atoms): 40 s on 16 vCPUs (AMD EPYC).", "The learned potential PET-MAD, finite-difference Hessian to precondition DFT's steps, 2 runs (63 atoms): 51 to 57 s each on 4 vCPUs (AMD EPYC).", "r²SCAN single point, 3 runs (63 atoms, 4×4×4 k-mesh): 34 to 46 s each on 16 vCPUs (AMD EPYC), summing to 2.0 min.", "Together these used 51 vCPU-minutes."]}}